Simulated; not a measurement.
{"material": "amorphous SiO₂/largely crystalline HfO₂ with an oxide layer of 75% Lu and 25% P", "family": "dipole layers between amorphous silica and largely crystalline hafnia", "design": {"dopant": "Lu", "codopant": "P", "share": 25}, "added_cations_1e14_per_cm2": {"Lu": 5.44, "P": 1.81}, "method": "Learned potentials made this structure. NEP89 quenched the two films, and PET-MAD relaxed them, and then, with every mass set to 25 u, melted the middle of the stack at 5000 K, held it at 3200 K for 4.5 ps, cooled it to 1400 K in 9 ps and then to 100 K, and relaxed it. r²SCAN at 500 eV (PAW, Γ point, dipole correction) then relaxed it for up to 12 steps, towards 0.12 eV/Å. Atoms tagged 0 stayed where the potentials put them, and those tagged 2 moved as one body. The undoped stacks' and crystalline oxides' values were calculated beforehand in the DFT code, with the same PAW files. A threshold shift is the vacuum step of a blank, which is the same stack with a layer of HfO₂, less this stack's. In trials with P alone, no chain of bonds joined the silica to the hafnia in 3 of 16 cells. The shift of such a cell is that of two separate faces with the oxide between them, and not of a bonded gate stack.", "check_against_measurements": "This method missed its check: for six elements, differences between mean shifts were 0.32 V off, where 0.25 was allowed and predicting no change gives 0.44. That supports a large change's direction, and not its size. The other quantities are unchecked. No measured shift was compared for Lu. No measured shift was compared for P.", "limits": "There is no silicon channel, gate metal or fixed charge, and the layer was put at the interface by hand. The potentials have no explicit long-range electrostatics. PET-MAD's energies favour large dipoles more than r²SCAN's do, so it probably exaggerates differences between layers. The slab's free faces can set its gap. The melt's height is fixed by an assumed volume for each oxide, which the added thickness mostly repeats.", "note": "This is one small glass. Its step scatters from glass to glass by 0.6 to 1.2 V, depending on the layer, so only the mean of many is a prediction. A state's shares are as the DFT code divides it among the atoms, and another division would give other shares.", "zero_of_the_shifts": "The blank only adds HfO₂ to HfO₂, which should shift nothing, yet its vacuum step lies 0.26 ± 0.05 V from that of the stack with no layer, for an unknown cause. So the zero of these shifts is unsure by about that much, and those from the blank were mostly more negative than the measured ones.", "threshold_shift_of_all_cells_V": {"mean": -0.301, "standard_error": 0.088, "cells": 125, "mean_from_the_stack_with_no_layer": -0.046}, "r2SCAN": {"vacuum_step_hafnia_less_silica_eV": -2.785, "slab_gap_eV": 3.462, "highest_filled_state_shares": {"O": 0.9, "Si": 0.03, "Hf": 0.0, "Lu": 0.07, "P": 0.0}, "lowest_empty_state_shares": {"O": 0.4, "Si": 0.0, "Hf": 0.6, "Lu": 0.0, "P": 0.0}, "threshold_shift_V": 0.841, "largest_force_left_eV_per_angstrom": 0.113, "dopants": {"Lu": {"effective_coordination_number": 5.03, "oxygen_bond_angstrom": 2.187, "share_of_its_oxygens_on_Si": 0.36, "share_of_its_oxygens_on_Hf": 0.56}, "P": {"effective_coordination_number": 3.94, "oxygen_bond_angstrom": 1.539, "share_of_its_oxygens_on_Si": 0.12, "share_of_its_oxygens_on_Hf": 0.5}}, "Si_O_Si_bridges": 42, "oxygens_on_one_Si": 12, "O_O_bonds": 0}, "structure_from_the_learned_potentials": {"cell_angstrom": [10.5, 10.5, 30.0], "elements": "O O O O O Si Si O Si Si Si Si O O O O O O Si O O O Si O Si Si O Si Si O O O O O O Si O O O O Si O O O O Si Si Si O O O Si Si Si O O O O O O O Si O O O Si O O Si Si O O Hf Hf O Hf Hf O Hf O O O O O Hf O O O O Hf O O Hf Hf Hf Hf Hf O Hf O O Hf Hf O O O O O O O O Hf O O Hf O Hf O O O O O Hf O O Hf O O O O O Hf O O O O Hf O Hf O O O Hf O Lu Lu O P O Lu P Lu O O O O O O O Lu O O O O O Lu", "tags": "1110001010101101001111000100110001011100111010110101001111011100011100002121211222111211111221211111222121112222222222212111111221222111211212221111111111111111111111", "positions_angstrom": [[7.494, 0.948, 10.233], [1.19, 7.923, 9.895], [9.466, 8.16, 12.864], [3.056, 2.138, 5.573], [9.836, 2.84, 7.866], [6.588, 8.017, 8.823], [9.518, 6.549, 12.548], [6.633, 6.939, 7.619], [2.735, 8.207, 9.595], [5.746, 5.693, 7.131], [7.324, 4.428, 13.114], [9.728, 3.36, 6.312], [9.2, 9.549, 10.679], [3.051, 10.099, 16.267], [7.892, 8.933, 8.668], [0.8, 10.114, 11.985], [4.562, 0.267, 6.741], [6.863, 2.815, 7.806], [5.154, 8.242, 11.325], [2.971, 0.976, 11.502], [5.938, 5.888, 17.119], [6.26, 7.553, 10.338], [1.737, 2.535, 6.407], [1.404, 1.349, 7.483], [3.181, 6.99, 6.986], [0.786, 6.35, 10.242], [0.522, 5.616, 8.815], [4.098, 9.515, 7.607], [9.736, 9.608, 12.187], [7.546, 3.088, 12.101], [2.936, 9.624, 8.759], [5.341, 8.984, 8.496], [10.031, 4.957, 6.437], [0.813, 2.195, 12.534], [1.696, 6.51, 6.585], [1.327, 1.061, 11.448], [3.599, 7.979, 10.947], [4.073, 10.424, 13.707], [3.284, 7.019, 8.621], [5.412, 4.876, 8.492], [3.46, 0.583, 15.067], [0.688, 1.496, 9.992], [5.477, 7.719, 12.792], [1.871, 3.975, 7.175], [2.404, 3.92, 13.878], [6.883, 3.196, 6.211], [1.461, 2.674, 13.967], [10.352, 2.591, 16.585], [3.531, 8.483, 6.484], [5.829, 4.875, 13.539], [0.426, 2.668, 5.451], [4.369, 0.457, 12.189], [5.512, 3.273, 8.606], [0.095, 1.511, 8.439], [9.848, 6.404, 10.964], [8.096, 5.74, 12.597], [1.885, 5.736, 11.228], [0.112, 5.973, 13.563], [6.562, 4.777, 6.082], [2.156, 1.38, 14.616], [5.534, 1.576, 12.228], [8.447, 10.257, 9.48], [9.449, 0.382, 8.341], [4.343, 6.039, 6.406], [8.344, 2.953, 5.604], [6.647, 2.047, 11.146], [5.711, 2.893, 10.132], [5.171, 9.853, 11.318], [0.892, 5.282, 7.277], [4.426, 1.811, 6.364], [4.299, 2.592, 7.787], [5.72, 2.302, 5.516], [7.318, 1.752, 24.119], [0.446, 2.75, 20.432], [2.065, 0.608, 24.538], [9.126, 5.209, 19.128], [3.817, 1.758, 24.118], [1.991, 6.931, 20.615], [7.336, 7.703, 16.795], [2.062, 5.862, 24.546], [0.314, 3.012, 22.54], [9.065, 8.301, 24.488], [5.501, 4.223, 20.819], [5.681, 6.939, 20.143], [3.834, 2.738, 20.37], [5.57, 0.608, 24.542], [10.188, 1.308, 19.434], [3.567, 6.751, 14.846], [1.333, 7.841, 16.506], [7.361, 8.138, 20.453], [8.877, 6.748, 20.379], [0.312, 5.537, 22.732], [3.813, 7.012, 24.116], [0.384, 8.299, 20.452], [9.066, 9.669, 23.009], [5.502, 6.698, 14.399], [7.119, 2.876, 20.458], [5.58, 9.346, 20.859], [7.59, 4.652, 16.34], [9.034, 3.842, 20.807], [9.063, 5.86, 24.549], [0.314, 1.754, 24.119], [5.566, 9.673, 23.013], [6.372, 0.51, 17.054], [5.565, 5.864, 24.545], [3.698, 4.245, 18.892], [0.506, 9.353, 18.457], [2.013, 9.404, 20.84], [7.317, 0.286, 22.721], [5.564, 3.05, 24.493], [9.066, 3.046, 24.501], [2.064, 9.675, 23.01], [2.062, 8.303, 24.482], [0.314, 8.263, 22.529], [7.316, 7.009, 24.118], [0.314, 0.29, 22.723], [9.064, 4.419, 23.026], [7.324, 3.009, 22.54], [5.561, 8.304, 24.488], [4.03, 1.616, 18.669], [3.816, 8.264, 22.53], [9.362, 3.829, 17.089], [2.118, 5.447, 19.321], [5.494, 1.676, 20.793], [0.45, 4.35, 19.088], [3.797, 8.167, 20.301], [1.193, 2.223, 17.356], [7.32, 8.258, 22.532], [3.814, 5.536, 22.733], [9.323, 1.305, 16.403], [3.818, 0.29, 22.726], [5.565, 4.424, 23.023], [2.067, 3.049, 24.493], [9.106, 9.34, 20.81], [8.054, 3.886, 14.49], [3.798, 9.366, 18.744], [0.313, 7.011, 24.115], [7.23, 4.334, 18.936], [5.365, 5.373, 18.958], [9.064, 0.603, 24.539], [8.404, 6.182, 17.57], [7.317, 5.536, 22.732], [2.062, 4.422, 23.022], [3.817, 3.012, 22.536], [8.868, 0.216, 18.227], [2.129, 5.835, 13.292], [2.124, 1.663, 20.389], [0.235, 8.133, 17.467], [3.594, 6.764, 18.587], [8.755, 1.784, 14.228], [6.064, 1.606, 16.033], [3.575, 8.064, 16.663], [9.371, 8.518, 16.858], [7.512, 1.344, 19.309], [2.16, 4.2, 20.927], [6.813, 1.308, 14.763], [0.136, 2.898, 14.954], [6.395, 3.008, 16.595], [5.627, 8.241, 15.926], [5.579, 0.267, 19.102], [7.296, 8.909, 18.576], [0.262, 6.978, 18.574], [4.543, 1.655, 15.693], [8.98, 0.209, 13.04], [7.466, 6.456, 15.206], [2.203, 0.632, 18.394]]}, "structure_after_r2SCAN": {"cell_angstrom": [10.5, 10.5, 30.0], "elements": "O O O O O Si Si O Si Si Si Si O O O O O O Si O O O Si O Si Si O Si Si O O O O O O Si O O O O Si O O O O Si Si Si O O O Si Si Si O O O O O O O Si O O O Si O O Si Si O O Hf Hf O Hf Hf O Hf O O O O O Hf O O O O Hf O O Hf Hf Hf Hf Hf O Hf O O Hf Hf O O O O O O O O Hf O O Hf O Hf O O O O O Hf O O Hf O O O O O Hf O O O O Hf O Hf O O O Hf O Lu Lu O P O Lu P Lu O O O O O O O Lu O O O O O Lu", "tags": "1110001010101101001111000100110001011100111010110101001111011100011100002121211222111211111221211111222121112222222222212111111221222111211212221111111111111111111111", "positions_angstrom": [[7.499, 0.893, 10.227], [1.186, 7.896, 9.916], [9.544, 8.031, 12.812], [3.056, 2.138, 5.573], [9.836, 2.84, 7.866], [6.588, 8.017, 8.823], [9.528, 6.42, 12.516], [6.633, 6.939, 7.619], [2.723, 8.204, 9.587], [5.746, 5.693, 7.131], [7.34, 4.313, 13.057], [9.728, 3.36, 6.312], [9.241, 9.498, 10.645], [3.048, 9.916, 16.187], [7.892, 8.933, 8.668], [0.844, 10.015, 11.96], [4.562, 0.267, 6.741], [6.863, 2.815, 7.806], [5.151, 8.175, 11.302], [2.992, 0.89, 11.468], [5.939, 5.67, 17.046], [6.256, 7.498, 10.317], [1.737, 2.535, 6.407], [1.404, 1.349, 7.483], [3.181, 6.99, 6.986], [0.804, 6.315, 10.236], [0.522, 5.616, 8.815], [4.098, 9.515, 7.607], [9.787, 9.486, 12.144], [7.575, 2.99, 12.052], [2.936, 9.624, 8.759], [5.341, 8.984, 8.496], [10.031, 4.957, 6.437], [0.816, 2.082, 12.52], [1.696, 6.51, 6.585], [1.348, 0.968, 11.415], [3.587, 7.979, 10.94], [4.083, 10.283, 13.645], [3.284, 7.019, 8.621], [5.412, 4.876, 8.492], [3.468, 0.422, 15.003], [0.693, 1.451, 9.991], [5.44, 7.588, 12.757], [1.871, 3.975, 7.175], [2.418, 3.794, 13.855], [6.883, 3.196, 6.211], [1.481, 2.545, 13.943], [10.357, 2.395, 16.539], [3.531, 8.483, 6.484], [5.837, 4.714, 13.496], [0.426, 2.668, 5.451], [4.393, 0.375, 12.149], [5.512, 3.273, 8.606], [0.095, 1.511, 8.439], [9.86, 6.285, 10.943], [8.083, 5.649, 12.561], [1.913, 5.686, 11.201], [0.091, 5.794, 13.535], [6.562, 4.777, 6.082], [2.171, 1.244, 14.583], [5.524, 1.524, 12.206], [8.465, 10.233, 9.473], [9.449, 0.382, 8.341], [4.343, 6.039, 6.406], [8.344, 2.953, 5.604], [6.633, 1.983, 11.111], [5.704, 2.858, 10.126], [5.24, 9.783, 11.311], [0.892, 5.282, 7.277], [4.426, 1.811, 6.364], [4.299, 2.592, 7.787], [5.72, 2.302, 5.516], [7.285, 1.422, 24.021], [0.426, 2.475, 20.325], [2.032, 0.278, 24.441], [9.09, 4.929, 19.028], [3.784, 1.428, 24.021], [1.966, 6.629, 20.526], [7.323, 7.493, 16.713], [2.029, 5.532, 24.449], [0.282, 2.681, 22.442], [9.032, 7.971, 24.39], [5.463, 3.936, 20.728], [5.67, 6.654, 20.049], [3.814, 2.451, 20.259], [5.537, 0.278, 24.444], [10.171, 1.047, 19.319], [3.569, 6.561, 14.818], [1.335, 7.654, 16.414], [7.344, 7.857, 20.356], [8.855, 6.471, 20.281], [0.28, 5.207, 22.634], [3.78, 6.682, 24.018], [0.359, 8.005, 20.353], [9.033, 9.339, 22.912], [5.488, 6.527, 14.33], [7.096, 2.6, 20.362], [5.546, 9.055, 20.77], [7.585, 4.458, 16.256], [9.012, 3.549, 20.724], [9.03, 5.53, 24.451], [0.281, 1.424, 24.022], [5.534, 9.343, 22.916], [6.403, 0.321, 16.971], [5.532, 5.534, 24.448], [3.681, 3.971, 18.792], [0.49, 9.113, 18.379], [1.987, 9.1, 20.754], [7.285, -0.044, 22.623], [5.532, 2.72, 24.396], [9.033, 2.716, 24.404], [2.031, 9.345, 22.912], [2.029, 7.973, 24.384], [0.281, 7.933, 22.432], [7.283, 6.679, 24.021], [0.281, -0.04, 22.626], [9.032, 4.089, 22.929], [7.292, 2.679, 22.442], [5.528, 7.974, 24.39], [4.012, 1.34, 18.57], [3.783, 7.934, 22.432], [9.342, 3.614, 17.044], [2.103, 5.161, 19.224], [5.47, 1.394, 20.694], [0.425, 4.102, 19.018], [3.777, 7.882, 20.197], [1.198, 2.04, 17.316], [7.287, 7.928, 22.434], [3.781, 5.206, 22.635], [9.351, 1.105, 16.329], [3.786, -0.04, 22.628], [5.532, 4.094, 22.926], [2.034, 2.719, 24.396], [9.086, 9.043, 20.732], [8.082, 3.757, 14.422], [3.773, 9.096, 18.651], [0.28, 6.681, 24.018], [7.202, 4.07, 18.857], [5.344, 5.102, 18.856], [9.031, 0.273, 24.442], [8.38, 5.966, 17.51], [7.284, 5.206, 22.635], [2.029, 4.092, 22.925], [3.784, 2.682, 22.439], [8.847, -0.032, 18.106], [2.122, 5.723, 13.265], [2.1, 1.382, 20.287], [0.231, 7.906, 17.377], [3.583, 6.498, 18.506], [8.8, 1.666, 14.132], [6.091, 1.42, 15.951], [3.569, 7.866, 16.61], [9.366, 8.29, 16.775], [7.512, 1.063, 19.255], [2.143, 3.909, 20.83], [6.857, 1.148, 14.687], [0.16, 2.758, 14.933], [6.396, 2.823, 16.524], [5.608, 8.044, 15.878], [5.573, -0.01, 19.004], [7.269, 8.683, 18.511], [0.253, 6.737, 18.459], [4.57, 1.469, 15.628], [9.006, 0.031, 13.039], [7.453, 6.276, 15.139], [2.174, 0.377, 18.286]]}, "run_times": ["melt and quench of 2 cells with the learned potential PET-MAD, 64 runs (166 atoms): 4,031 to 7,036 s each on 4 vCPUs (AMD EPYC).", "r²SCAN relaxation, 126 runs (166 atoms): 109 to 1,159 s each on 16 vCPUs (AMD EPYC, Intel Xeon).", "HSE06 single point, 4 runs (166 atoms): 487 to 1,197 s each on 16 vCPUs (AMD EPYC, Intel Xeon)."]}